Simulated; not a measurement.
{"formula": "CaRhSn2", "space_group": "Cmcm", "property": "optical response and colour of a metal", "method": {"name": "r²SCAN", "program": "dft", "known_error": "In our tests on 21 metals, its reflectance near 633 nm missed the measured one by 4 percentage points in the median, but by 19 to 28 in copper, TiN and AuAl₂, and in an earlier test by 38 in VN."}, "notes": ["The spectrum is that of independent particles, without local fields or spin–orbit coupling. The free electrons' damping isn't calculated, but taken as 0.1 eV. The transitions between bands are smeared by 0.1 eV, and their lifetimes, which would smooth peaks and dips, are left out.", "A reflectance is a flat surface's at normal incidence, and the colour is that of its mirror reflection in daylight. They and ε are means over polarisations. The film is free-standing and has that mean ε, and the sunlight is AM1.5G. The sphere is far smaller than the wavelength, and a value for a range is a mean over photon energy.", "The lowest plasmon is taken as the first energy at which ε₁ rises through zero with an ε₂ under 2, or under 5 if that zero is sharp. The strongest peak of energy loss can lie far higher. Over 8 eV ε₁ often grazes zero, so the plasmon can be many eV wide, and another zero could have counted. Its energy hasn't been tested against measurement."], "values": {"unscreened_plasma_energy_of_free_electrons_eV": 4.22, "least_unscreened_plasma_energy_over_polarisations_eV": 3.64, "polarisation_of_plasmon_and_onset": "along a", "lowest_plasmon_eV": 14.65, "interband_onset_eV": null, "reflectance_percent": {"450 nm": 43, "550 nm": 44, "633 nm": 45, "650 nm": 45}, "permittivity_at_633_nm": {"ε1": 1.3, "ε2": 13}, "interband_ε2": {"0.5 eV": 53, "0.75 eV": 26, "1 eV": 22, "1.25 eV": 21, "1.5 eV": 16, "2 eV": 13, "3 eV": 12, "5 eV": 8.1}, "colour_CIELAB": {"L*": 72, "a*": 0, "b*": 0, "C*": 1}, "sunlight_absorbed_by_an_opaque_piece_percent": 46, "daylight_through_a_10_nm_film_percent": 33, "width_of_hyperbolic_range_eV": 0.0, "absorption_of_a_small_sphere_in_water_um2_per_um3": {"400 to 700 nm": 18, "700 to 1350 nm": 8.2}, "mean_interband_ε2_from_800_to_2500_nm": 26}, "structure": {"cell": {"a": 4.374, "b": 10.904, "c": 7.452}, "sites": [["Ca", "4c", 0, 0.0664, 0.25], ["Rh", "4c", 0, 0.7905, 0.25], ["Sn", "8f", 0, 0.3545, 0.0476]], "relaxed_in": "r²SCAN", "starting_structure": "a calculated one from the Materials Project"}, "ground_state": {"method": "r²SCAN", "program": "dft", "energy_above_hull_meV_per_atom": 0, "magnetic_order": "none"}, "notes_on_the_results": {"notes": ["The free electrons' plasma energy is 4.22 eV (4.9 along a, 3.6 along b and 4.1 along c). The plasmon is given for light polarised along a, where the crystal conducts best. That polarisation's ε₁ first rises through zero at 1.67 eV, but with an ε₂ of 8.9 that is too damped to count as a plasmon. The lowest zero that is sharp, or has little loss, is the plasmon at 14.65 eV.", "For light polarised along a, the ε₂ of the transitions between bands is already over 1 at 0.3 eV, the lowest energy that is looked at, so no onset is given. A clear window, in which it stays under 1 just above the plasmon, is looked for only where the plasmon lies under 5 eV.", "At 633 nm, by axis, ε is 4.0 + 11i along a, −1.9 + 16i along b and 1.6 + 12i along c. Depending on the polarisation, it reflects 39% along a, 52% along b and 43% along c, a contrast of 14 points by the unrounded values.", "The absorption of a small sphere of it in water has no strong, clear peak between 0.5 and 5 eV, but rises to 62 μm² per μm³ by 5 eV. The sphere's plasmon needs ε₁ near −3.5 and a small ε₂.", "From 3.63 eV to 4.62 eV, ε₁ is negative for one polarisation and positive for another, and that is the widest of several such stretches. But to count as hyperbolic it has to be larger in size than ε₂ in both, and no such range is 0.05 eV wide. Within that stretch it comes nearest at 4.02 eV, where ε is 2.0 + 11i along a, −0.41 + 9.3i along b and −2.6 + 13i along c."]}, "run_times": {"this_property": ["r²SCAN single point with independent-particle optics (8 atoms, 320 k-points, 71 empty bands): 30 min on 4 vCPUs (AMD EPYC)."]}}